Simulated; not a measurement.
{"material": "amorphous WO₃", "defect": "interstitial Li", "method": "These results are calculated by density functional theory, in the hybrid HSE06 unless a key names another functional. The film is modelled by 6 periodic cells, with no surface, which were chosen from 7 for a low energy and a wide gap. First the learned potential PET-MAD-S 1.6 quenched them from the melt at about 70 K/ps, with springs to keep hot anions from pairing. r²SCAN then aged each by keeping whichever of over 100 local disturbances lowered it, and r²SCAN+rVV10 relaxed it to zero stress. Plain r²SCAN then relaxed its atoms once more. Each site is a random hollow of a cell. The film only relaxes about the defect, and isn't melted or annealed with it, so an impurity that was there during growth may be bonded otherwise. The search can move the defect by a bond or more, and to another place at each charge. Our plane-wave PAW DFT code relaxed each charge at fixed volume and spin, first in r²SCAN (500 eV) from distorted starts and from the neighbouring charges' structures, and then in HSE06 (450 eV) from the best of those, at Γ. Spin–orbit coupling and zero-point motion are left out. Charged cells have Kumagai and Oba's correction, and vertical levels that of Gake et al., both in our own code, with the film's dielectric constants from perturbation theory in r²SCAN, at Γ in one to three of its cells.", "known_error": "In our tests, mostly on vacancies, H and main-group guests in oxides and nitrides, a site's thermodynamic level in HSE06 moved by 0.05 eV in VASP at the same structures (root mean square), by 0.2 in a cell four times as large, and by 0.2 with 60% more starts, which moved a mean of six sites by 0.1. Most hardly moved, and a few by 1 eV or more. Those starts moved HSE06's vertical levels by 0.4 eV, and formation energies in both HSE06 and r²SCAN by 0.2, apart from two sites in Si₃N₄. Where we compared them, HSE06's gaps of such cells lay from about 1.5 eV under measured ones (SiO₂ and AlN) to about 1 over (Nb₂O₅), so whether a level near an edge is in a real film's gap isn't settled.", "check_against_measurements": "In HSE06, eleven vertical levels in amorphous oxides were 0.9 eV from measured absorption, photoemission and detrapping energies (root mean square), which misses our bar of 0.6, though an absorption also has the attraction that these leave out. The error in a change was 1.2 eV, against 2.1 for predicting none. HSE06's thermodynamic levels in two silicate glasses failed against redox potentials in melts: under 80% of pairs were in order, and changes were worse than predicting none. A melt compensates each charge and these cells don't, and the errors follow the defect's charge, by about 1 eV for each unit.", "definitions": "A level is the Fermi level at which two relaxed charges are equal in energy, whatever barrier lies between them. A vertical level keeps the atoms of its first charge, and has no attraction between electron and hole. Each method's edges are its own highest filled and lowest empty levels of the same cell with nothing added. They can be tail states, and they and the film's own traps can lie on the miscoordinated atoms that a fast quench leaves. U is the level at which a charge gains an electron less that at which it loses one. It is given only at sites where every carrier is on or beside the defect, and the spin on the Li changes in both steps with no bond between anions made or broken, so its mean needn't be the difference of the mean levels. A carrier counts as spread if under about half of it lies in a sphere of 15 atoms' volume. So small a cell can't hold a shallow, hydrogen-like state. A state with no unpaired electron is spin-restricted. Each method has its own state of each charge, which is the lowest that it found, except that one with a spread carrier has to be 0.7 eV lower to count, and one with a carrier trapped elsewhere 0.5 eV. Charges that weren't tried can be lower, as the film itself can trap further carriers. A bond is any contact within 0.45 Å of the covalent radii's sum that no third atom bridges at over 80°. Formation energies have the Fermi level at the method's own valence edge, and exchange atoms with bcc Li. They leave out what the glass itself gained, where undoing the defect shows a gain. If the Li held all the change, its formal valence would be the charge. An atom's spin or share is that in its Voronoi cell.", "charges_tried": ["+1", "0"], "site": "4 of 6", "place_angstrom": [6.72, 7.71, 7.93], "the_host_cells_atoms_by_number_of_bonds_in_r2scan": {"O": {"1": 19, "2": 57, "3": 5}, "W": {"4": 2, "5": 10, "6": 15}}, "structure_before_relaxing_made_from_the_r2scan_host": {"lattice_angstrom": [[11.431, 1.325, -2.055], [1.124, 13.928, 0.415], [-1.978, 0.511, 13.514]], "positions_angstrom": {"O1": [3.2, 6.25, 3.5], "O2": [7.05, 8.84, 0.23], "O3": [9.49, 2.51, 4.41], "O4": [0.54, 2.2, 6.27], "O5": [6.34, 2.39, -1.17], "O6": [10.69, 13.88, 4.27], "O7": [8.64, 14.05, 0.04], "O8": [5.62, 5.25, 11.25], "O9": [0.98, 9.41, 4.62], "O10": [8.27, 1.35, 2.01], "O11": [3.56, 6.27, 8.43], "O12": [8.55, 11.13, 5.32], "O13": [7.26, 13.14, 9.06], "O14": [10.4, 10.38, 7.37], "O15": [6.37, 2.67, 10.23], "O16": [5.33, 1.61, 7.97], "O17": [4.33, 9.61, 0.04], "O18": [4.48, 1.86, 2.09], "O19": [3.82, 9.11, 11.07], "O20": [3.67, 11.25, 3.36], "O21": [5.76, 5.22, 2.84], "O22": [-1.03, 11.6, 11.12], "O23": [11.24, 13.14, 6.63], "O24": [1.69, 2.3, 2.77], "O25": [0.17, 7.89, 0.88], "O26": [0.58, 6.69, 4.61], "O27": [1.44, 10.35, 10.63], "O28": [2.45, 7.39, 6.14], "O29": [1.41, 13.64, 7.34], "O30": [6.01, 12.01, 4.44], "O31": [4.66, 12.46, 0.79], "O32": [6.53, 11.62, 7.15], "O33": [4.87, 10.56, 9.06], "O34": [4.22, 13.76, 3.25], "O35": [3.7, 3.9, 9.62], "O36": [6.01, 10.63, 2.2], "O37": [5.68, 4.47, 7.84], "O38": [2.9, 1.15, 5.2], "O39": [2.17, 9.23, 2.4], "O40": [11.5, 11.4, 4.9], "O41": [1.48, 4.35, 5.12], "O42": [3.83, 5.21, 6.0], "O43": [-1.5, 8.32, 5.34], "O44": [10.07, 16.51, 0.05], "O45": [10.23, 1.67, 7.07], "O46": [4.93, 12.65, 12.96], "O47": [3.14, -0.08, 7.71], "O48": [6.78, 2.59, 3.75], "O49": [1.82, 11.63, 5.4], "O50": [3.94, 4.29, 1.57], "O51": [3.28, 2.9, 7.21], "O52": [2.55, 8.77, 8.72], "O53": [7.66, 11.94, 13.48], "O54": [3.45, 11.89, 10.87], "O55": [3.1, 14.53, 11.92], "O56": [1.32, 12.4, 12.23], "O57": [5.68, 14.54, 10.8], "O58": [2.41, 15.31, 9.29], "O59": [2.36, 11.25, 8.11], "O60": [0.99, 11.76, 2.71], "O61": [1.59, 10.38, 0.25], "O62": [7.95, 1.19, 8.62], "O63": [6.45, 11.77, 10.97], "O64": [7.92, 1.33, 5.91], "O65": [0.25, 7.52, 7.42], "O66": [6.55, 3.11, 1.23], "O67": [6.94, -0.07, 11.0], "O68": [8.9, 12.85, 7.01], "O69": [6.73, 13.31, 2.24], "O70": [5.19, 7.74, 2.18], "O71": [1.44, 5.14, 7.63], "O72": [2.03, 8.49, -1.16], "O73": [3.29, 6.58, 13.56], "O74": [4.15, 3.15, 4.1], "O75": [2.82, 6.93, 0.98], "O76": [1.2, 6.7, 9.9], "O77": [-1.05, 4.84, 6.06], "O78": [6.34, 14.09, 6.29], "O79": [-0.59, 3.18, 8.2], "O80": [7.76, 10.2, 9.12], "O81": [8.13, 13.72, 4.56], "W82": [-0.1, 1.39, 7.91], "W83": [6.54, 11.37, 9.06], "W84": [9.46, 15.22, 4.28], "W85": [5.48, 3.41, 2.76], "W86": [1.13, 11.89, 7.05], "W87": [3.16, 12.92, 12.4], "W88": [1.75, 8.44, 0.72], "W89": [5.01, 3.72, 10.87], "W90": [3.12, 1.65, 3.37], "W91": [6.05, 0.86, 9.54], "W92": [7.59, 1.82, 0.3], "W93": [2.4, 5.95, 5.01], "W94": [10.13, 11.55, 6.18], "W95": [0.28, 10.89, 12.04], "W96": [0.15, 8.14, 5.63], "W97": [5.65, 9.17, 1.14], "W98": [1.84, 7.11, 8.4], "W99": [6.77, 12.91, 12.43], "W100": [3.19, 10.18, 9.94], "W101": [3.9, 1.12, 6.79], "W102": [1.99, 10.71, 3.57], "W103": [5.31, 12.41, 2.5], "W104": [9.91, 14.45, 7.63], "W105": [0.3, 4.03, 6.68], "W106": [4.0, 4.58, 7.75], "W107": [4.41, 6.02, 1.5], "W108": [7.2, 12.54, 5.62], "Li109": [6.72, 7.71, 7.93]}}, "gap_in_hse06_ev": 3.85, "gap_in_r2scan_ev": 2.79, "levels": [{"charges": "+1/0", "above_valence_edge_in_hse06_ev": 3.48, "below_conduction_edge_in_hse06_ev": 0.38, "above_valence_edge_in_r2scan_ev": 2.65, "notes_on_hse06": ["Here a carrier lies mainly on the film's atoms beyond the defect's first neighbours at charge 0, in a trap that the film has anyway or that the defect made."]}], "states_in_hse06": [{"charge": "+1", "unpaired_electrons": 0, "lowest_of_the_charges_tried_at_fermi_levels": "below 3.48 eV", "formation_energy_in_r2scan_ev": -6.07, "correction_included_in_hse06_ev": 0.13, "bonds_of_the_added_Li": "O at 1.96, O at 1.99, O at 2.03 Å", "unpaired_electrons_tried_in_either_method": [0], "starts": {"HSE06": 1, "r²SCAN": 8}, "largest_force_ev_per_angstrom": 0.019, "relaxed_positions_of_atoms_that_moved_over_0.15_angstrom": {"O2": [6.93, 8.57, 0.28], "O17": [4.29, 9.47, 0.27], "O70": [5.14, 7.72, 2.37], "O73": [3.33, 6.73, 13.66], "W97": [5.64, 9.07, 1.3], "Li109": [4.57, 7.71, 12.44]}}, {"charge": "0", "unpaired_electrons": 1, "carriers": "some trapped elsewhere in the film", "lowest_of_the_charges_tried_at_fermi_levels": "above 3.48 eV", "formation_energy_in_r2scan_ev": -3.42, "bonds_of_the_added_Li": "O at 1.96, O at 1.98, O at 2.00 Å", "atoms_with_most_spin": [{"atom": "W101", "spin": 0.36, "from_the_added_atom_angstrom": 8.7, "bonds": "O at 1.68, O at 1.87, O at 1.91, O at 1.94, O at 1.96 Å"}, {"atom": "W108", "spin": 0.17, "from_the_added_atom_angstrom": 8.7, "bonds": "O at 1.79, O at 1.84, O at 1.85, O at 1.89, O at 2.01, O at 2.17 Å"}, {"atom": "W103", "spin": 0.1, "from_the_added_atom_angstrom": 6.5, "bonds": "O at 1.68, O at 1.87, O at 1.90, O at 1.97, O at 1.98, O at 2.23 Å"}], "unpaired_electrons_tried_in_either_method": [1], "starts": {"HSE06": 2, "r²SCAN": 19}, "largest_force_ev_per_angstrom": 0.024, "relaxed_positions_of_atoms_that_moved_over_0.15_angstrom": {"O2": [6.94, 8.52, 0.24], "O17": [4.29, 9.46, 0.22], "O24": [1.62, 2.13, 2.7], "O50": [3.88, 4.29, 1.41], "O54": [3.48, 11.73, 11.0], "O60": [1.09, 11.85, 2.81], "O70": [5.12, 7.71, 2.34], "O73": [3.3, 6.71, 13.62], "O74": [4.06, 3.18, 3.98], "W97": [5.64, 9.05, 1.25], "W103": [5.44, 12.34, 2.61], "Li109": [4.53, 7.68, 12.4]}}]}